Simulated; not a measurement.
{"material": "amorphous SiO₂/largely crystalline HfO₂ with an oxide layer of 75% Ca and 25% Sc", "family": "dipole layers between amorphous silica and largely crystalline hafnia", "design": {"dopant": "Ca", "codopant": "Sc", "share": 25}, "added_cations_1e14_per_cm2": {"Ca": 5.44, "Sc": 1.81}, "method": "Learned potentials made this structure. NEP89 quenched the two films, and PET-MAD relaxed them, and then, with every mass set to 25 u, melted the middle of the stack at 5000 K, held it at 3200 K for 4.5 ps, cooled it to 1400 K in 9 ps and then to 100 K, and relaxed it. r²SCAN at 500 eV (PAW, Γ point, dipole correction) then relaxed it for up to 12 steps, towards 0.12 eV/Å. Atoms tagged 0 stayed where the potentials put them, and those tagged 2 moved as one body. The undoped stacks' and crystalline oxides' values were calculated beforehand in the DFT code, with the same PAW files. A threshold shift is the vacuum step of a blank, which is the same stack with a layer of HfO₂, less this stack's.", "check_against_measurements": "This method missed its check: for six elements, differences between mean shifts were 0.32 V off, where 0.25 was allowed and predicting no change gives 0.44. That supports a large change's direction, and not its size. The other quantities are unchecked. No measured shift was compared for Ca. Measured with Sc alone, in other stacks: −0.05 V for a whole film of its oxide, with fixed charge taken out (Adachi et al., ECS Transactions 11(4), 157, 2007).", "limits": "There is no silicon channel, gate metal or fixed charge, and the layer was put at the interface by hand. The potentials have no explicit long-range electrostatics. PET-MAD's energies favour large dipoles more than r²SCAN's do, so it probably exaggerates differences between layers. The slab's free faces can set its gap. The melt's height is fixed by an assumed volume for each oxide, which the added thickness mostly repeats.", "note": "This is one small glass. Its step scatters from glass to glass by 0.6 to 1.2 V, depending on the layer, so only the mean of many is a prediction. A state's shares are as the DFT code divides it among the atoms, and another division would give other shares.", "zero_of_the_shifts": "The blank only adds HfO₂ to HfO₂, which should shift nothing, yet its vacuum step lies 0.26 ± 0.05 V from that of the stack with no layer, for an unknown cause. So the zero of these shifts is unsure by about that much, and those from the blank were mostly more negative than the measured ones.", "threshold_shift_of_all_cells_V": {"mean": -0.64, "standard_error": 0.078, "cells": 128, "mean_from_the_stack_with_no_layer": -0.376}, "r2SCAN": {"vacuum_step_hafnia_less_silica_eV": 0.082, "slab_gap_eV": 3.67, "highest_filled_state_shares": {"Si": 0.03, "O": 0.94, "Hf": 0.02, "Ca": 0.01, "Sc": 0.0}, "lowest_empty_state_shares": {"Si": 0.32, "O": 0.66, "Hf": 0.0, "Ca": 0.01, "Sc": 0.0}, "threshold_shift_V": -1.708, "largest_force_left_eV_per_angstrom": 0.11, "dopants": {"Ca": {"effective_coordination_number": 4.61, "oxygen_bond_angstrom": 2.312, "share_of_its_oxygens_on_Si": 0.5, "share_of_its_oxygens_on_Hf": 0.54}, "Sc": {"effective_coordination_number": 5.14, "oxygen_bond_angstrom": 2.115, "share_of_its_oxygens_on_Si": 0.1, "share_of_its_oxygens_on_Hf": 0.9}}, "Si_O_Si_bridges": 43, "oxygens_on_one_Si": 10, "O_O_bonds": 0}, "structure_from_the_learned_potentials": {"cell_angstrom": [10.5, 10.5, 29.0], "elements": "Si Si O O Si O O Si O Si Si Si O O O O Si Si O O O O Si O O O O O Si O Si O O O O O Si O Si O Si O O O O O O O O O Si O Si Si Si Si O Si O O O O O Si Si O O O O O O Si O O O O O O Hf O O O O O Hf O O Hf O Hf O O Hf O O O Hf Hf O Hf Hf O O Hf O O O O Hf Hf O Hf Hf Hf O O O O Hf O O O O O O O Hf O Hf Hf O O Hf O O O O Hf Hf Hf O Hf O O Ca Sc O O Ca O Ca O Sc O O Ca O Ca O Ca O", "tags": "10011110111001011101001010100101101010011100011111101000111000010011101011221221211222222111112112122221121222212121111222111111212221212121112211111111111111111", "positions_angstrom": [[4.832, 4.637, 14.342], [10.06, 7.42, 6.526], [2.42, 7.739, 7.665], [3.771, 8.055, 9.95], [8.542, 2.243, 11.599], [0.563, 3.52, 9.579], [8.664, 5.783, 10.111], [6.4, 3.985, 7.073], [6.146, 10.375, 11.154], [2.622, 1.686, 12.094], [5.586, 9.48, 15.303], [7.18, 6.887, 6.22], [9.618, 8.591, 7.578], [4.231, 1.322, 12.11], [2.889, 2.609, 8.589], [0.682, 9.339, 9.986], [0.72, 3.682, 11.179], [7.514, 4.671, 9.877], [6.654, 5.325, 6.13], [0.39, 5.213, 11.534], [2.307, 5.9, 5.869], [6.117, 7.909, 5.49], [4.844, 5.056, 11.384], [0.992, 3.598, 7.063], [4.109, 4.203, 10.237], [8.722, 7.001, 5.661], [9.797, 7.614, 11.414], [6.251, 1.048, 8.637], [8.091, 9.01, 7.943], [5.574, 6.042, 14.63], [3.432, 8.661, 8.515], [2.07, 0.804, 10.832], [2.087, 1.454, 13.559], [0.709, 1.144, 8.51], [6.18, 5.489, 10.466], [4.889, 4.062, 7.642], [9.483, 6.038, 11.551], [2.571, 5.163, 8.344], [4.986, 8.916, 6.115], [10.385, 9.893, 12.527], [1.535, 0.11, 9.478], [7.061, 7.874, 12.677], [0.806, 8.001, 5.622], [0.138, 6.085, 7.287], [6.625, 2.439, 6.492], [8.124, 1.572, 12.945], [8.372, 1.155, 10.352], [3.25, 4.792, 14.549], [10.104, 2.691, 11.83], [7.693, 3.449, 10.887], [3.37, 7.877, 11.523], [2.778, 10.134, 8.508], [0.414, 8.795, 11.536], [1.266, 2.675, 8.398], [3.678, 4.028, 8.709], [6.469, 0.862, 7.012], [4.1, 6.454, 11.807], [5.017, 10.447, 12.388], [5.737, 10.292, 13.817], [7.447, 4.266, 8.272], [7.717, 10.283, 6.956], [4.834, 8.659, 7.721], [3.55, 8.438, 5.428], [7.057, 0.385, 9.903], [1.484, 5.181, 7.118], [7.299, 7.582, 7.706], [2.178, 3.226, 11.696], [7.671, 9.408, 9.441], [5.346, 3.522, 15.408], [5.354, 0.035, 6.087], [4.138, 9.1, 12.224], [2.321, 7.546, 6.05], [6.972, 8.528, 15.434], [7.796, 9.758, 17.809], [3.714, 4.452, 23.521], [6.159, 7.946, 23.569], [7.695, 0.959, 19.877], [6.478, 6.194, 21.756], [7.595, 0.946, 22.036], [9.121, 10.332, 15.109], [3.758, 6.191, 21.56], [0.941, 1.404, 16.191], [10.302, 8.044, 19.757], [9.012, 9.694, 21.56], [7.596, 4.445, 22.042], [8.966, 7.946, 23.517], [3.712, 0.947, 23.512], [2.347, 7.943, 22.038], [6.154, 0.942, 23.561], [1.57, 4.449, 17.979], [0.267, 3.079, 18.614], [7.927, 5.172, 15.853], [9.048, 9.682, 19.424], [0.662, 7.594, 16.369], [8.96, 0.948, 23.513], [2.38, 9.687, 18.004], [9.152, 8.863, 16.258], [10.26, 6.194, 23.146], [2.732, 6.352, 17.8], [2.347, 4.445, 22.043], [5.012, 9.692, 23.14], [6.477, 2.696, 21.754], [1.232, 9.695, 21.758], [3.923, 2.499, 19.377], [10.176, 0.881, 19.502], [6.158, 4.441, 23.572], [4.949, 8.122, 19.108], [9.006, 2.699, 21.56], [5.009, 6.192, 23.148], [2.344, 0.946, 22.041], [3.757, 2.702, 21.562], [9.006, 6.407, 19.466], [7.599, 7.944, 22.042], [1.15, 0.976, 18.032], [1.228, 6.193, 21.751], [10.387, 9.618, 17.776], [2.716, 2.608, 17.776], [7.737, 7.948, 19.956], [8.986, 2.626, 19.367], [8.964, 4.452, 23.518], [3.76, 9.692, 21.556], [1.227, 2.694, 21.751], [2.544, 0.988, 19.905], [2.996, 4.422, 19.751], [5.543, 5.622, 18.147], [8.187, 4.506, 19.826], [7.469, 6.603, 14.16], [5.031, 0.63, 19.283], [10.259, 9.693, 23.147], [1.181, 7.952, 18.27], [0.909, 7.942, 23.568], [0.903, 0.946, 23.57], [5.009, 2.694, 23.147], [2.554, 7.866, 19.948], [0.907, 4.442, 23.568], [7.925, 2.517, 17.647], [3.716, 7.945, 23.51], [3.727, 9.632, 19.473], [10.258, 2.695, 23.145], [4.065, 6.296, 19.306], [1.826, 7.971, 11.911], [6.572, 0.996, 17.984], [6.483, 9.693, 21.748], [9.006, 6.196, 21.56], [8.127, 9.803, 13.231], [6.505, 4.152, 16.936], [5.491, 2.825, 18.234], [8.566, 5.574, 12.768], [2.859, 6.852, 15.482], [5.676, 0.181, 16.404], [10.412, 1.239, 14.109], [0.95, 4.63, 16.151], [9.816, 5.903, 16.223], [0.229, 5.844, 18.535], [4.329, 8.542, 15.518], [6.461, 7.684, 17.588], [9.204, 7.344, 14.855], [2.71, 2.679, 15.394], [5.172, 4.261, 12.725], [6.579, 7.738, 10.668], [8.648, 7.083, 17.583]]}, "structure_after_r2SCAN": {"cell_angstrom": [10.5, 10.5, 29.0], "elements": "Si Si O O Si O O Si O Si Si Si O O O O Si Si O O O O Si O O O O O Si O Si O O O O O Si O Si O Si O O O O O O O O O Si O Si Si Si Si O Si O O O O O Si Si O O O O O O Si O O O O O O Hf O O O O O Hf O O Hf O Hf O O Hf O O O Hf Hf O Hf Hf O O Hf O O O O Hf Hf O Hf Hf Hf O O O O Hf O O O O O O O Hf O Hf Hf O O Hf O O O O Hf Hf Hf O Hf O O Ca Sc O O Ca O Ca O Sc O O Ca O Ca O Ca O", "tags": "10011110111001011101001010100101101010011100011111101000111000010011101011221221211222222111112112122221121222212121111222111111212221212121112211111111111111111", "positions_angstrom": [[4.871, 4.73, 14.285], [10.06, 7.42, 6.526], [2.42, 7.739, 7.665], [3.774, 8.053, 9.94], [8.538, 2.278, 11.572], [0.56, 3.535, 9.562], [8.728, 5.77, 10.066], [6.4, 3.985, 7.073], [6.171, 10.423, 11.129], [2.627, 1.717, 12.064], [5.588, 9.562, 15.241], [7.18, 6.887, 6.22], [9.618, 8.591, 7.578], [4.236, 1.37, 12.042], [2.889, 2.609, 8.589], [0.706, 9.327, 9.966], [0.723, 3.715, 11.16], [7.537, 4.704, 9.862], [6.654, 5.325, 6.13], [0.417, 5.248, 11.521], [2.307, 5.9, 5.869], [6.117, 7.909, 5.49], [4.89, 5.097, 11.351], [0.992, 3.598, 7.063], [4.134, 4.234, 10.224], [8.722, 7.001, 5.661], [9.828, 7.634, 11.392], [6.251, 1.048, 8.637], [8.091, 9.01, 7.943], [5.607, 6.129, 14.604], [3.432, 8.661, 8.515], [2.061, 0.823, 10.816], [2.106, 1.505, 13.532], [0.709, 1.144, 8.51], [6.205, 5.545, 10.41], [4.889, 4.062, 7.642], [9.501, 6.065, 11.518], [2.571, 5.163, 8.344], [4.986, 8.916, 6.115], [10.398, 9.945, 12.476], [1.538, 0.114, 9.474], [7.084, 7.905, 12.6], [0.806, 8.001, 5.622], [0.138, 6.085, 7.287], [6.625, 2.439, 6.492], [8.098, 1.597, 12.899], [8.41, 1.194, 10.308], [3.286, 4.906, 14.393], [10.096, 2.74, 11.813], [7.67, 3.475, 10.869], [3.388, 7.911, 11.524], [2.778, 10.134, 8.508], [0.43, 8.818, 11.524], [1.266, 2.675, 8.398], [3.678, 4.028, 8.709], [6.469, 0.862, 7.012], [4.152, 6.498, 11.781], [5.039, 10.514, 12.352], [5.761, 10.383, 13.77], [7.447, 4.266, 8.272], [7.717, 10.283, 6.956], [4.834, 8.659, 7.721], [3.55, 8.438, 5.428], [7.092, 0.413, 9.891], [1.484, 5.181, 7.118], [7.299, 7.582, 7.706], [2.185, 3.25, 11.649], [7.677, 9.421, 9.436], [5.354, 3.628, 15.371], [5.354, 0.035, 6.087], [4.188, 9.147, 12.162], [2.321, 7.546, 6.05], [6.971, 8.61, 15.36], [7.857, 9.903, 17.714], [3.764, 4.616, 23.413], [6.209, 8.111, 23.461], [7.735, 1.116, 19.762], [6.529, 6.359, 21.649], [7.646, 1.111, 21.929], [9.14, 10.418, 15.036], [3.808, 6.356, 21.453], [0.906, 1.594, 16.126], [10.35, 8.19, 19.65], [9.063, 9.858, 21.452], [7.646, 4.61, 21.935], [9.017, 8.111, 23.41], [3.763, 1.112, 23.404], [2.398, 8.108, 21.931], [6.204, 1.106, 23.454], [1.629, 4.602, 17.915], [0.303, 3.252, 18.526], [8.013, 5.25, 15.745], [9.102, 9.839, 19.33], [0.686, 7.73, 16.276], [9.011, 1.113, 23.405], [2.427, 9.849, 17.893], [9.211, 8.963, 16.194], [10.311, 6.359, 23.038], [2.782, 6.508, 17.703], [2.398, 4.61, 21.935], [5.062, 9.857, 23.032], [6.528, 2.861, 21.647], [1.283, 9.86, 21.651], [3.97, 2.651, 19.277], [10.217, 1.046, 19.404], [6.208, 4.606, 23.464], [4.979, 8.284, 19.03], [9.056, 2.864, 21.453], [5.06, 6.357, 23.04], [2.394, 1.111, 21.933], [3.807, 2.867, 21.454], [9.056, 6.559, 19.363], [7.649, 8.108, 21.934], [1.184, 1.133, 17.949], [1.278, 6.358, 21.644], [10.441, 9.763, 17.688], [2.762, 2.764, 17.675], [7.786, 8.105, 19.835], [9.025, 2.788, 19.265], [9.015, 4.616, 23.41], [3.81, 9.856, 21.448], [1.277, 2.859, 21.643], [2.584, 1.152, 19.797], [3.036, 4.584, 19.642], [5.597, 5.784, 18.078], [8.227, 4.664, 19.71], [7.507, 6.672, 14.122], [5.068, 0.79, 19.179], [10.31, 9.858, 23.04], [1.237, 8.111, 18.174], [0.959, 8.107, 23.46], [0.954, 1.111, 23.462], [5.06, 2.859, 23.039], [2.589, 8.033, 19.838], [0.958, 4.607, 23.461], [7.964, 2.657, 17.541], [3.767, 8.11, 23.403], [3.765, 9.798, 19.369], [10.308, 2.86, 23.037], [4.109, 6.461, 19.215], [1.853, 8.02, 11.924], [6.618, 1.134, 17.894], [6.534, 9.858, 21.641], [9.057, 6.361, 21.452], [8.15, 9.829, 13.194], [6.552, 4.294, 16.875], [5.547, 2.979, 18.154], [8.572, 5.603, 12.723], [2.868, 6.948, 15.387], [5.691, 0.239, 16.362], [10.41, 1.335, 14.079], [1.063, 4.779, 16.062], [9.882, 6.011, 16.147], [0.261, 5.993, 18.407], [4.297, 8.664, 15.374], [6.525, 7.864, 17.574], [9.231, 7.454, 14.763], [2.658, 2.872, 15.317], [5.261, 4.323, 12.687], [6.437, 7.825, 10.653], [8.674, 7.198, 17.47]]}, "run_times": ["melt and quench of 2 cells with the learned potential PET-MAD, 64 runs (161 atoms): 2,062 to 7,058 s each on 4 vCPUs (AMD EPYC, Intel Xeon).", "r²SCAN relaxation, 128 runs (161 atoms): 92 to 856 s each on 16 vCPUs (AMD EPYC, Intel Xeon).", "HSE06 single point, 4 runs (161 atoms): 427 to 442 s each on 16 vCPUs (AMD EPYC)."]}